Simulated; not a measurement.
{"formula": "ScZnSi", "space_group": "P6_3/mmc", "property": "electric field gradients and quadrupole couplings", "method": {"name": "r²SCAN", "program": "dft", "known_error": "In our tests on 74 crystals, 83 quadrupole couplings of various elements lay typically 10% from the measured ones, and within 25% four times in five, though small ones can be far off."}, "notes": ["The gradients are for atoms at rest. Vzz is the tensor's principal value of largest size. A coupling is the size of eQVzz/h, for the isotope's tabulated quadrupole moment Q (Stone, IAEA, INDC(NDS)-0833, 2021)."], "caution": "Some of these results are doubtful; see the notes after them.", "values": {"sites": {"Sc": {"Vzz_1e21_V_per_m2": -1.33, "asymmetry": 0.0, "Vzz_axis": "along c", "isotope": "45Sc", "quadrupole_coupling_size_MHz": 7.1, "highest_NQR_line_MHz": 1.52}, "Zn": {"Vzz_1e21_V_per_m2": 4.89, "asymmetry": 0.0, "isotope": "67Zn", "quadrupole_coupling_size_MHz": 14.4, "highest_NQR_line_MHz": 4.33}, "Si": {"Vzz_1e21_V_per_m2": 0.86, "asymmetry": 0.0}}}, "structure": {"cell": {"a": 4.12, "c": 6.734}, "sites": [["Sc", "2a", 0, 0, 0], ["Zn", "2c", "1/3", "2/3", 0.25], ["Si", "2d", "1/3", "2/3", 0.75]], "relaxed_in": "r²SCAN", "starting_structure": "a calculated one from the Alexandria database"}, "ground_state": {"method": "r²SCAN", "program": "dft", "energy_above_hull_meV_per_atom": 29, "magnetic_order": "none"}, "notes_on_the_results": {"notes": ["At Zn and Si, a coarser mesh of k-points may change the gradient by up to a quarter, or by 0.04 × 10²¹ V/m² where it is small.", "The remaining notes are on the crystal's structure and ground state.", "Another structure of this formula, one from Alexandria in space group Pnma, lies 17 meV per atom below the crystal."]}, "run_times": {"this_property": ["r²SCAN single point with electric field gradients, 2 runs (6 atoms): 20 s (2,560 k-points) and 32 s (4,800 k-points) on 4 vCPUs (Intel Xeon)."]}}